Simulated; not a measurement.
{"formula": "NbN", "space_group": "P-6m2", "property": "Seebeck coefficient against doping and temperature", "of": {"carriers": "holes"}, "method": {"name": "Boltzmann equation at a constant relaxation time, on HSE06's bands with spin–orbit coupling, as our own script fitted them to its levels and r²SCAN's", "program": "The DFT code and BoltzTraP2 26.3.1", "known_error": "In our tests on five undoped semimetals at 300 K, it had the wrong sign in two, and missed the measured coefficients by 8 to 79 μV/K, while it gave another, Fe₂VAl, a false gap of about 1 eV. Our only test on a doped crystal whose bands overlap by over 0.1 eV in r²SCAN was Cu₃SbSe₄, which is really a semiconductor, and there it missed measured coefficients by up to 370 μV/K."}, "notes": ["BoltzTraP2 interpolated the bands from 345 k-points that symmetry leaves distinct, and misses further points near the edges by about 3 meV.", "Each mass is that of one parabolic band with as many holes and the same conductivity or Seebeck coefficient. Those are of the holes alone, and count the undoped crystal's own among them.", "The values without an axis are for grains of all orientations side by side.", "While one sign of carrier conducts, the coefficient depends on how the relaxation time changes with energy, and not on its length. The second set of values has scattering in proportion to the density of states, which in doped crystals missed measurements by more, nearly always falling short, and sometimes had the wrong sign. Among undoped semimetals it had the measured sign in CoSi, NbP, NbAs and TaAs, but on r²SCAN's bands not in Fe₂VAl.", "Doping only moves the Fermi level in the static crystal's bands, which is crude at 10²¹ per cm³. Phonon drag and polarons are left out, and whether the crystal can be so doped or so heated isn't calculated.", "The remaining notes are on the crystal's structure and ground state.", "A real form can lie above another if it is made at high pressure or temperature. DFT can also misrank two forms, as r²SCAN puts rutile above anatase, and hcp Co above bcc."], "caution": "Some of these results are doubtful; see the notes after them.", "structure": {"cell": {"a": 2.953, "c": 2.877}, "sites": [["Nb", "1a", 0, 0, 0], ["N", "1d", "1/3", "2/3", 0.5]], "relaxed_in": "r²SCAN", "starting_structure": "a calculated one from the Materials Project"}, "values": {"net_doping_per_cm3": [1e+18, 1e+19, 1e+20, 1e+21], "seebeck_coefficient_microvolt_per_K": {"300 K": [6, 8, 23, 37], "600 K": [26, 28, 48, 69], "900 K": [48, 50, 68, 97]}, "seebeck_coefficient_with_scattering_by_density_of_states_microvolt_per_K": {"300 K": [75, 76, 52, 1], "600 K": [60, 60, 43, -17], "900 K": [45, 44, 36, -18]}, "seebeck_coefficient_by_axis_microvolt_per_K": {"a": {"300 K": [4, 6, 25, 37], "600 K": [26, 28, 51, 71], "900 K": [49, 51, 71, 99]}, "c": {"300 K": [12, 13, 18, 35], "600 K": [27, 28, 39, 64], "900 K": [44, 45, 58, 90]}}, "conductivity_over_relaxation_time_1e18_per_ohm_m_s": {"300 K": [16, 16, 18, 71], "600 K": [19, 19, 21, 69], "900 K": [24, 24, 26, 67]}, "conductivity_over_relaxation_time_by_axis_1e18_per_ohm_m_s": {"a": {"300 K": [18, 18, 19, 85], "600 K": [21, 21, 24, 82], "900 K": [26, 27, 29, 78]}, "c": {"300 K": [14, 14, 15, 44], "600 K": [15, 16, 17, 44], "900 K": [18, 18, 19, 43]}}, "undoped_seebeck_coefficient_microvolt_per_K": {"300 K": 6, "600 K": 26, "900 K": 48}, "undoped_seebeck_coefficient_with_scattering_by_density_of_states_microvolt_per_K": {"300 K": 75, "600 K": 61, "900 K": 45}, "undoped_seebeck_coefficient_by_axis_microvolt_per_K": {"a": {"300 K": 4, "600 K": 25, "900 K": 49}, "c": {"300 K": 12, "600 K": 27, "900 K": 44}}, "undoped_conductivity_over_relaxation_time_1e18_per_ohm_m_s": {"300 K": 16, "600 K": 19, "900 K": 24}, "undoped_conductivity_over_relaxation_time_by_axis_1e18_per_ohm_m_s": {"a": {"300 K": 18, "600 K": 21, "900 K": 26}, "c": {"300 K": 14, "600 K": 15, "900 K": 18}}, "undoped_carriers_of_each_sign_per_cm3": {"300 K": 9.1e+19, "600 K": 1.2e+20, "900 K": 1.7e+20}, "fermi_level_below_the_valence_band_top_eV": {"300 K": [0.46, 0.46, 0.51, 0.79], "600 K": [0.47, 0.48, 0.52, 0.77], "900 K": [0.48, 0.48, 0.52, 0.74]}, "conductivity_mass_in_electron_masses": {"300 K": [0.19, 0.19, 0.21, 0.4], "600 K": [0.21, 0.21, 0.23, 0.41], "900 K": [0.25, 0.25, 0.27, 0.43]}, "seebeck_mass_in_electron_masses": {"300 K": [0.25, 0.25, 0.29, 1.2], "600 K": [0.32, 0.32, 0.39, 1.2], "900 K": [0.45, 0.46, 0.52, 1.2]}, "highest_power_factor_over_relaxation_time_1e10_W_per_m_K2_s": {"300 K": 9.7, "600 K": 33, "900 K": 63}, "doping_at_that_power_factor_per_cm3": {"300 K": 1e+21, "600 K": 1e+21, "900 K": 1e+21}, "seebeck_coefficient_at_that_power_factor_microvolt_per_K": {"300 K": 37, "600 K": 69, "900 K": 97}, "with_a_coefficient_of_at_least_100_microvolt_per_K": {"highest_power_factor_over_relaxation_time_1e10_W_per_m_K2_s": {"900 K": 57}, "doping_at_that_power_factor_per_cm3": {"900 K": 8e+20}, "seebeck_coefficient_at_that_power_factor_microvolt_per_K": {"900 K": 100}}, "overlap_of_these_bands_eV": 0.49}, "ground_state": {"method": "r²SCAN", "program": "dft", "energy_above_hull_meV_per_atom": 6, "magnetic_order": "none"}, "notes_on_the_results": {"notes": ["The bands are r²SCAN's, corrected by a fit to HSE06's own levels at 120 k-points. Near the edges the fit misses a point that is left out of it by about 25 meV, on average.", "The bands have an overlap of 0.49 eV, against an overlap of 0.43 eV in r²SCAN with spin–orbit coupling. A narrow gap or an overlap can change much with the method, and these results with it.", "Within 0.3 eV of their top, the valence bands have maxima at a point near k = (0, 0, 0.31) (2 valleys, with one spin). Here k is in the reciprocal axes of the conventional cell. Valleys with a barrier of under 15 meV between them count as one. Where the coupling parts the spins, a valley that is named for a point may lie beside it.", "If the real crystal has a gap, even HSE06 may leave it too narrow or closed, since the structure was relaxed without one, which can move the bonds that set it.", "The undoped crystal's own electrons and holes change the coefficient by 10 μV/K or more up to 10²⁰ per cm³ at 300 K, up to 10²⁰ at 600 K and up to 10²⁰ at 900 K, and the second set's often at heavier doping and lower temperature too. Those values hang on the overlap, and on giving electrons and holes the same relaxation time.", "The undoped values hang on the overlap, and the coefficient above all on the assumption that electrons and holes have the same relaxation time.", "The highest power factor is sought among the dopings of 10¹⁷ to 10²¹ per cm³ that give the coefficient the carriers' own sign, and leave the Fermi level within 0.5 eV of the overlap. At 300, 600 and 900 K it is still rising at one of those limits. At 300, 600 and 900 K its coefficient is under 100 μV/K in size, so the carriers' own conduction of heat would leave a poor thermoelectric.", "The remaining notes are on the crystal's structure and ground state.", "The crystal lies 6 meV per atom above another structure of this formula, one built by analogy with a form of TaN, in space group P-62m."]}, "run_times": {"this_property": ["r²SCAN+SOC single point with band energies, 5 runs (2 atoms, 14×14×14 k-mesh): from 10 s (bands at 32 k-points) to 15 s (bands at 200 k-points) on 4 vCPUs (AMD EPYC), summing to 63 s.", "Gaussian-process model of a hybrid's correction to the bands, 5 runs: 1 to 2 s each on 4 vCPUs (AMD EPYC), summing to 6 s.", "HSE06+SOC single point with band energies, 4 runs (2 atoms, 7×7×7 k-mesh, light settings): from 52 s (bands at 20 k-points) to 2.2 min (bands at 28 k-points) on 16 vCPUs (AMD EPYC), summing to 5.8 min.", "BoltzTraP2, band interpolation and Boltzmann transport (2 atoms, 6 bands, 345 irreducible k-points): 16 s on 4 vCPUs (AMD EPYC).", "BoltzTraP2, band interpolation and search for valleys (2 atoms, 6 bands, 345 irreducible k-points): 12 s on 4 vCPUs (AMD EPYC).", "Together these used 99 vCPU-minutes."]}}